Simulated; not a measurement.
{"formula": "CuBe2GaTe4", "space_group": "I-42m", "property": "large polarons", "method": {"name": "r²SCAN+rVV10, by Fröhlich's model and Feynman's solution of it, from the band masses, the Born charges and the vibrations at Γ, with the response to a field in r²SCAN", "program": "dft", "known_error": "In our tests on six simple semiconductors and halides, the electrons' coupling lay within 20% of the value that follows from measurements in five (listed by Devreese, arXiv:cond-mat/0004497) and was half of it in CuCl (whose measured phonon we took from memory), and holes, edges of d or f bands and compounds of Pb, Bi or Po weren't tested."}, "notes": ["Spin–orbit coupling is left out. Where the edge is made of the p, d or f levels of Te, it can change a mass severalfold, and the other values change with the mass.", "Masses are in electron masses, at the polar phonons' energy from each band edge, and α is the Fröhlich coupling. The model leaves out short-range forces, which can trap a carrier whatever its α.", "Here k is in the reciprocal vectors of the cell that is given.", "The remaining notes are on the crystal's structure and ground state.", "r²SCAN+rVV10 puts Cu's and Ag's filled d levels too high, so such a compound's gap is typically 0.6 to 1.1 eV too narrow, and can close.", "With spin–orbit coupling a gap in r²SCAN+rVV10 is usually too narrow, so it needn't be nearer the real one than the gap without."], "caution": "Some of these results are doubtful; see the notes after them.", "values": {"electron_frohlich_coupling": 0.207, "electron_polaron_binding_meV": 7.6, "electron_polaron_mass_m_e": 0.35, "hole_frohlich_coupling": 0.223, "hole_polaron_binding_meV": 8.2, "hole_polaron_mass_m_e": 0.37, "mean_longitudinal_polar_phonon_meV": 37}, "structure": {"cell": {"a": 5.818, "c": 11.63}, "sites": [["Cu", "2a", 0, 0, 0], ["Be", "4d", 0, 0.5, 0.25], ["Ga", "2b", 0, 0, 0.5], ["Te", "8i", 0.2443, 0.2443, 0.1332]], "relaxed_in": "r²SCAN+rVV10", "starting_structure": "a calculated one, made by putting other elements into a structure from the Materials Project or the Crystallography Open Database and relaxing it with the learned potential PET-OMat"}, "ground_state": {"method": "r²SCAN+rVV10", "program": "dft", "energy_above_hull_meV_per_atom": 18, "magnetic_order": "none"}, "notes_on_the_results": {"notes": ["ε∞ is 8.66 and ε₀ is 10.2, and 1/ε∞ − 1/ε₀, as a mean over directions, is 0.0178. The longitudinal polar modes that screen most lie between 23 and 59 meV.", "Electrons, at the zone-boundary point k = (0, 0, 1): the conductivity mass is 0.34, and α uses ⟨√m⟩² = 0.34. Summed over the polar modes, α is 0.21, and with a mean phonon of 37 meV the length √(ħ/2mω) is 17.3 Å. The polaron is bound by 7.6 meV, and its mass is 0.35.", "Holes, at Γ: the conductivity mass is 0.36, and α uses ⟨√m⟩² = 0.40, over 2 bands. Summed over the polar modes, α is 0.22, and with a mean phonon of 37 meV the length √(ħ/2mω) is 16.1 Å. The polaron is bound by 8.2 meV, and its mass is 0.37. By direction and band, the masses run from about 0.12 to 2.5 or more, so one mass stands for them only roughly.", "With so narrow a calculated gap, ε∞ and a light band's mass can be far off, and the polarons' values with them."]}, "run_times": {"this_property": ["r²SCAN+rVV10 finite-difference Γ-point phonons with their ground state (8 atoms, 75 k-points): 27 s on 16 vCPUs (AMD EPYC).", "r²SCAN DFPT permittivity and Born charges with their ground state (8 atoms, 75 k-points, 7×7×7 k-mesh for the density and further k-points of its own for the field's response): 2.4 min on 4 vCPUs (AMD EPYC).", "r²SCAN+rVV10 single point with band energies, 3 runs (8 atoms, 75 k-points): from 30 s (bands at 10 k-points) to 49 s (bands at 49 k-points) on 4 vCPUs (Intel Xeon), summing to 2.1 min.", "Together these used 25 vCPU-minutes."]}}